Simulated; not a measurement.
{"formula": "Rb5EuMo4O16", "space_group": "P2/m", "property": "relaxed structure and formation energy", "method": {"name": "r²SCAN", "program": "dft", "known_error": "On oxides and halides in our tests, it missed measured formation enthalpies by 0.07 eV per atom and volumes by 1% on average. Its competing phases and elements may have used any of our builds. Put on one zero, their energies agreed within 0.13 meV per atom in nine of ten, but about one magnetic run in fifty ended in another state."}, "notes": ["A learned potential took the relaxation's first steps, and DFT finished it. No distortion of lower symmetry was looked for, except any that an order of spins or orbitals brings, so the crystal may be unstable against one.", "The hull is built from a list of measured and predicted phases of these elements, in the same method. Most of those were relaxed by a learned potential and then loosely by DFT, which in a few left the potential's cell as it was.", "In our tests the cohesive energies of 22 transition metals missed by 0.4 eV per atom on average, and a compound carries its elements' errors in proportion.", "A label such as Rb1 counts that element's sites, in the structure's order.", "The formation energy is relative to bcc Rb, distorted bcc Eu (antiferromagnetic in r²SCAN), bcc Mo and O₂ molecules.", "Our list of phases has no other structure of this formula, so none was compared.", "r²SCAN puts Eu's filled 4f levels too high, which narrows the gap of a compound of divalent Eu or closes it, and its volume can be 5% too small. It also binds trivalent Eu too weakly, by about 0.6 eV for each Eu atom beyond its usual error, in our test against measurement.", "Beside the open 4f shell of trivalent Ce, Eu or Yb, the gap in r²SCAN usually opens at the 4f levels, and was 4 to 8 times too narrow in our tests on five oxides.", "r²SCAN can choose the wrong magnetic order, or give one to a crystal that really has none."], "caution": "Some of these results are doubtful; see the notes after them.", "values": {"formation_energy_eV_per_atom": -2.373, "energy_above_hull_meV_per_atom": 0, "cohesive_energy_eV_per_atom": 5.22, "band_gap_eV": 0.69, "gap_is_direct": false, "least_direct_gap_eV": 0.73, "density_g_per_cm3": 4.33, "volume_Å3_per_atom": 17.98, "magnetic_order": "ferromagnetic", "kind_of_order_is_decided_in_this_method": false, "net_moment_μB_per_formula_unit": 6.0, "dimensions_of_bonding": 3, "is_polar": false, "nearest_neighbours_Å": {"Mo–O": 1.73, "Eu–O": 2.31, "Rb–O": 2.72}, "neighbours": {"Rb1": "12 O (6 at 2.88 to 2.91 and 6 at 3.42 to 3.44 Å) [distorted RbO₁₂ icosahedron]", "Rb2": "10 O at 2.76 to 3.32 Å", "Rb3": "8 O at 2.72 to 3.20 Å [2 more O at 3.82 Å]", "Eu": "6 O (2 at 2.31 and 4 at 2.36 Å) [EuO₆ octahedron, angles 79 to 101°]", "Mo1 and Mo2": "4 O at 1.73 to 1.83 Å [MoO₄ tetrahedron, angles 106 to 113°]", "O1 and O6": "1 Mo at 1.76 Å and 4 Rb at 2.86 to 3.44 Å", "O2": "1 Mo at 1.73 Å and 2 Rb at 2.76 and 2.88 Å", "O3": "1 Mo at 1.75 Å and 3 Rb (1 at 2.72 and 2 at 3.42 Å)", "O4": "1 Mo at 1.83 Å, 1 Eu at 2.31 Å and 3 Rb (1 at 2.98 and 2 at 3.32 Å)", "O5": "1 Mo at 1.80 Å, 1 Eu at 2.36 Å and 2 Rb at 3.01 and 3.23 Å"}, "shortest_distances_of_other_pairs_Å": {"Rb–Rb": 3.63, "Rb–Mo": 3.73, "Eu–Mo": 3.8, "Rb–Eu": 3.98}, "lowest_mixture_of_other_formulas": [{"formula": "Rb2MoO4", "space_group": "C2/m", "share_of_atoms": 0.538, "formation_energy_eV_per_atom": -2.275, "structure_is_from": "the Materials Project"}, {"formula": "RbEuMo2O8", "space_group": "P4/nnc", "share_of_atoms": 0.462, "formation_energy_eV_per_atom": -2.479, "structure_is_by_analogy": true}], "energy_above_that_mixture_meV_per_atom": -5}, "structure": {"cell": {"a": 8.059, "b": 6.142, "c": 9.877, "beta": 107.04}, "sites": [["Rb", "1a", 0, 0, 0], ["Rb", "2m", 0.4136, 0, 0.8085], ["Rb", "2n", 0.1441, 0.5, 0.7068], ["Eu", "1h", 0.5, 0.5, 0.5], ["Mo", "2m", 0.1996, 0, 0.4054], ["Mo", "2n", 0.2907, 0.5, 0.1019], ["O", "2m", 0.0279, 0, 0.6588], ["O", "2m", 0.2791, 0, 0.261], ["O", "2n", 0.1025, 0.5, 0.1555], ["O", "2n", 0.4769, 0.5, 0.2614], ["O", "4o", 0.2845, 0.2417, 0.5055], ["O", "4o", 0.295, 0.2711, -0.0034]], "relaxed_in": "r²SCAN", "before_relaxation": {"source": "a guess, made by putting other elements into another crystal's structure, and relaxing or resizing it with learned potentials", "space_group": "P2/m", "cell": {"a": 8.123, "b": 6.208, "c": 10.044, "beta": 107.12}, "sites": [["Rb", "1a", 0, 0, 0], ["Rb", "2m", 0.4131, 0, 0.8106], ["Rb", "2n", 0.1487, 0.5, 0.7125], ["Eu", "1h", 0.5, 0.5, 0.5], ["Mo", "2m", 0.2059, 0, 0.4031], ["Mo", "2n", 0.292, 0.5, 0.1046], ["O", "2m", 0.0198, 0, 0.6601], ["O", "2m", 0.2826, 0, 0.2603], ["O", "2n", 0.1029, 0.5, 0.1548], ["O", "2n", 0.4768, 0.5, 0.2605], ["O", "4o", 0.2888, 0.2379, 0.5036], ["O", "4o", 0.2972, 0.2726, 0.0021]]}}, "notes_on_the_results": {"notes": ["The lowest orders that were compared lie within 1 meV per magnetic atom of each other, so in this method the crystal would order only below about 10 K, if at all, unless other pairs of spins couple more strongly.", "Through its 6 O, Eu shares corners with 6 Mo. Through its 4 O, Mo1 shares corners with 2 Eu. Through its 4 O, Mo2 shares a corner with 1 Eu. That count leaves out Rb.", "The relaxed crystal is itself among the listed phases, one built by analogy with a form of Rb₅GdMo₄O₁₆.", "Its Eu has a moment of about 6 μB, which marks it as trivalent, or nearly so. The real trivalent ion has no moment in its ground state, since its orbital moment, which is left out here, cancels its spin. r²SCAN also puts its one empty majority-spin 4f level at or just above the Fermi level, which closes any real gap or makes it far too narrow.", "The magnetic order is undecided, since the lowest states are too close to rank with confidence.", "The band gap is indirect, from the zone-boundary point k = (0.5, 0.5, −0.5) to the zone-boundary point k = (0, 0, 0.5). Both edges of the gap belong to the majority spin. The least direct gap within one spin lies at the zone-boundary point k = (0.5, 0, −0.5). Here k is in the reciprocal axes of the conventional cell."]}, "run_times": {"relaxation_and_ground_state": ["The learned potential PET-OMat, first guess at the structure, which DFT may not use (26 atoms): 11 s on 4 vCPUs (AMD EPYC).", "r²SCAN single point, 16 runs (spin-polarised): from 11 s (26 atoms, 24 k-points, light settings) to 64 s (52 atoms, 48 k-points) on 16 vCPUs, summing to 7.1 min.", "r²SCAN relaxation (26 atoms, 36 k-points, spin-polarised, 7 steps): 56 s on 16 vCPUs (Intel Xeon).", "r²SCAN single point with band energies, 2 runs (26 atoms, 96 k-points, spin-polarised): 23 s (bands at 35 k-points) and 68 s (bands at 100 k-points) on 16 vCPUs.", "Together these used 2.5 vCPU-hours."]}}